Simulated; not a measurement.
{"formula": "Fe2Si3", "space_group": "P-3m1", "property": "optical response and colour of a metal", "method": {"name": "r²SCAN", "program": "dft", "known_error": "In our tests on 21 metals, its reflectance near 633 nm missed the measured one by 4 percentage points in the median, but by 19 to 28 in copper, TiN and AuAl₂, and in an earlier test by 38 in VN."}, "notes": ["The spectrum is that of independent particles, without local fields or spin–orbit coupling. The free electrons' damping isn't calculated, but taken as 0.1 eV. The transitions between bands are smeared by 0.1 eV, and their lifetimes, which would smooth peaks and dips, are left out.", "A reflectance is a flat surface's at normal incidence, and the colour is that of its mirror reflection in daylight. They and ε are means over polarisations. The film is free-standing and has that mean ε, and the sunlight is AM1.5G. The sphere is far smaller than the wavelength, and a value for a range is a mean over photon energy.", "The lowest plasmon is taken as the first energy at which ε₁ rises through zero with an ε₂ under 2, or under 5 if that zero is sharp. The strongest peak of energy loss can lie far higher. Over 8 eV ε₁ often grazes zero, so the plasmon can be many eV wide, and another zero could have counted. Its energy hasn't been tested against measurement.", "The remaining notes are on the crystal's structure and ground state.", "r²SCAN puts the magnetic metals Cr, Fe and Co too low in energy beside many of their compounds, so one that has been made can seem unstable, most of all where that element is among its competing phases."], "values": {"unscreened_plasma_energy_of_free_electrons_eV": 4.81, "least_unscreened_plasma_energy_over_polarisations_eV": 4.24, "polarisation_of_plasmon_and_onset": "across c", "lowest_plasmon_eV": 22.0, "interband_onset_eV": null, "reflectance_percent": {"450 nm": 36, "550 nm": 36, "633 nm": 42, "650 nm": 43}, "permittivity_at_633_nm": {"ε1": 1.3, "ε2": 11}, "interband_ε2": {"0.5 eV": 36, "0.75 eV": 25, "1 eV": 19, "1.25 eV": 16, "1.5 eV": 14, "2 eV": 10, "3 eV": 8.0, "5 eV": 8.9}, "colour_CIELAB": {"L*": 68, "a*": 2, "b*": 2, "C*": 3}, "sunlight_absorbed_by_an_opaque_piece_percent": 50, "daylight_through_a_10_nm_film_percent": 41, "width_of_hyperbolic_range_eV": 0.0, "absorption_of_a_small_sphere_in_water_um2_per_um3": {"400 to 700 nm": 17, "700 to 1350 nm": 8.5}, "mean_interband_ε2_from_800_to_2500_nm": 21}, "structure": {"cell": {"a": 3.807, "c": 4.634}, "sites": [["Fe", "2d", "1/3", "2/3", 0.1513], ["Si", "1a", 0, 0, 0], ["Si", "2d", "1/3", "2/3", 0.6417]], "relaxed_in": "r²SCAN", "starting_structure": "a calculated one from the Alexandria database"}, "ground_state": {"method": "r²SCAN", "program": "dft", "energy_above_hull_meV_per_atom": 107, "magnetic_order": "none"}, "notes_on_the_results": {"notes": ["The free electrons' plasma energy is 4.81 eV (5.1 across c and 4.2 along c). The plasmon is given for light polarised across c, where the crystal conducts best. That polarisation's ε₁ first rises through zero at 1.48 eV, but with an ε₂ of 14 that is too damped to count as a plasmon. The lowest zero that is sharp, or has little loss, is the plasmon at 22.00 eV.", "Up to 8 eV, the mean ε₂ of the transitions between bands has a local peak of 22 at 6.9 eV. For light polarised across c, the ε₂ of the transitions between bands is already over 1 at 0.3 eV, the lowest energy that is looked at, so no onset is given. A clear window, in which it stays under 1 just above the plasmon, is looked for only where the plasmon lies under 5 eV.", "Between 0.5 and 5 eV, a small sphere of it in water absorbs with its most prominent peak at 2.76 eV, where its cross-section for each volume is 21 μm² per μm³ and ε is 2.3 + 8.0i for the polarisation that absorbs most. The sphere's plasmon needs ε₁ near −3.5 and a small ε₂.", "From 1.58 eV to 1.78 eV, ε₁ is negative for one polarisation and positive for another, and that is the widest of several such stretches. But to count as hyperbolic it has to be larger in size than ε₂ in both, and no such range is 0.05 eV wide. Within that stretch it comes nearest at 1.65 eV, where ε is −0.59 + 14i across c and 0.70 + 16i along c.", "The remaining notes are on the crystal's structure and ground state.", "Another structure of this formula, one built by analogy with a form of Ru₂Si₃, in space group Pbcn, lies 27 meV per atom below the crystal."]}, "run_times": {"this_property": ["r²SCAN single point with independent-particle optics (5 atoms, 1,152 k-points, 53 bands, k·p interpolation between the k-points): 31 s on 4 vCPUs (AMD EPYC)."]}}